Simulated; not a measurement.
{"series": "on Si(100)-(2×1), with one H on each dimer atom: M(acac)₂ binds at Si–H and loses acac as Hacac", "what_changes": "the central atom M", "about": "These values are gathered from the members' own records, and the series may have further members that aren't given here. A pair of members is compared in the methods that have both. The methods disagree on it if two put it in opposite orders, each by more than any stated margin, and it's otherwise too close to tell if one is within that margin. Signs are counted likewise. A percentage is null where the mean size is within the margin. Agreement between methods doesn't show that they're right.", "quantities": [{"quantity": "the barrier from the lowest earlier minimum on the surface to the saddle, in eV", "methods_and_checks": ["Plane-wave PAW DFT on slabs in the DFT code, with no zero-point terms. A learned potential proposed the structures, r²SCAN+rVV10 converged them, and any other method is a single point on those. This sort of step hasn't been checked against measurements. Where 17 of our saddles' energies from the gas were set against experiments, mostly for small molecules on silicon and metals, r²SCAN+rVV10 was off by 0.38 eV on average (70% of their mean size), and too low in 16. On the same structures the error was 0.30 eV (55%) in rev-vdW-DF2, 0.28 eV (51%) in RPBE. RPBE has no dispersion term, so can put a state that dispersion binds, as it does a large adsorbed molecule, far too high. The methods' agreement is therefore also counted without it. A value “on a cluster” is a hybrid's on the slab, corrected to the named method on a cluster that is cut from it, and so isn't independent of that hybrid's."], "members": [{"member": "Cu", "note": "Its own record lists a doubt.", "r²SCAN+rVV10": 1.24, "HSE06-D3(BJ)": 1.42, "rev-vdW-DF2": 1.09, "RPBE": 1.4, "ωB97M-V on a cluster": 1.61}, {"member": "Ni", "note": "Its own record lists a doubt.", "r²SCAN+rVV10": 1.14, "HSE06-D3(BJ)": 1.42, "rev-vdW-DF2": 1.04, "RPBE": 1.43}], "agreement": {"margin": 0.03, "all methods but RPBE and ωB97M-V on a cluster": {"on_each_member's_sign": {"agree": 2, "disagree": 0}, "on_each_pair's_order": {"agree": 0, "disagree": 0, "too_close_to_tell": 1}}, "all methods": {"on_each_member's_sign": {"agree": 2, "disagree": 0}, "on_each_pair's_order": {"agree": 0, "disagree": 0, "too_close_to_tell": 1}}, "HSE06-D3(BJ) against r²SCAN+rVV10": {"on_each_member's_sign": {"agree": 2, "disagree": 0}, "on_each_pair's_order": {"agree": 0, "disagree": 0, "too_close_to_tell": 1}, "mean_difference": 0.23, "mean_absolute_difference_as_percent_of_the_mean_size": 19.3, "mean_absolute_difference_in_changes_between_members_as_percent_of_their_mean_size": 100.0}, "rev-vdW-DF2 against r²SCAN+rVV10": {"on_each_member's_sign": {"agree": 2, "disagree": 0}, "on_each_pair's_order": {"agree": 1, "disagree": 0}, "mean_difference": -0.125, "mean_absolute_difference_as_percent_of_the_mean_size": 10.5, "mean_absolute_difference_in_changes_between_members_as_percent_of_their_mean_size": 50.0}, "RPBE against r²SCAN+rVV10": {"on_each_member's_sign": {"agree": 2, "disagree": 0}, "on_each_pair's_order": {"agree": 0, "disagree": 0, "too_close_to_tell": 1}, "mean_difference": 0.225, "mean_absolute_difference_as_percent_of_the_mean_size": 18.9, "mean_absolute_difference_in_changes_between_members_as_percent_of_their_mean_size": 130.0}}}, {"quantity": "the largest rise on the whole way from the reactants to the products, any desorption included, in eV", "methods_and_checks": ["Plane-wave PAW DFT on slabs in the DFT code, with no zero-point terms. A learned potential proposed the structures, r²SCAN+rVV10 converged them, and any other method is a single point on those. This sort of step hasn't been checked against measurements. Where 17 of our saddles' energies from the gas were set against experiments, mostly for small molecules on silicon and metals, r²SCAN+rVV10 was off by 0.38 eV on average (70% of their mean size), and too low in 16. On the same structures the error was 0.30 eV (55%) in rev-vdW-DF2, 0.28 eV (51%) in RPBE. RPBE has no dispersion term, so can put a state that dispersion binds, as it does a large adsorbed molecule, far too high. The methods' agreement is therefore also counted without it. A value “on a cluster” is a hybrid's on the slab, corrected to the named method on a cluster that is cut from it, and so isn't independent of that hybrid's."], "members": [{"member": "Cu", "note": "Its own record lists a doubt.", "r²SCAN+rVV10": 1.24, "HSE06-D3(BJ)": 1.42, "rev-vdW-DF2": 1.09, "RPBE": 1.86, "ωB97M-V on a cluster": 1.61}, {"member": "Ni", "note": "Its own record lists a doubt.", "r²SCAN+rVV10": 1.42, "HSE06-D3(BJ)": 1.56, "rev-vdW-DF2": 1.14, "RPBE": 1.88}], "agreement": {"margin": 0.03, "all methods but RPBE and ωB97M-V on a cluster": {"on_each_member's_sign": {"agree": 2, "disagree": 0}, "on_each_pair's_order": {"agree": 1, "disagree": 0}}, "all methods": {"on_each_member's_sign": {"agree": 2, "disagree": 0}, "on_each_pair's_order": {"agree": 0, "disagree": 0, "too_close_to_tell": 1}}, "HSE06-D3(BJ) against r²SCAN+rVV10": {"on_each_member's_sign": {"agree": 2, "disagree": 0}, "on_each_pair's_order": {"agree": 1, "disagree": 0}, "mean_difference": 0.16, "mean_absolute_difference_as_percent_of_the_mean_size": 12.0, "mean_absolute_difference_in_changes_between_members_as_percent_of_their_mean_size": 22.2}, "rev-vdW-DF2 against r²SCAN+rVV10": {"on_each_member's_sign": {"agree": 2, "disagree": 0}, "on_each_pair's_order": {"agree": 1, "disagree": 0}, "mean_difference": -0.215, "mean_absolute_difference_as_percent_of_the_mean_size": 16.2, "mean_absolute_difference_in_changes_between_members_as_percent_of_their_mean_size": 72.2}, "RPBE against r²SCAN+rVV10": {"on_each_member's_sign": {"agree": 2, "disagree": 0}, "on_each_pair's_order": {"agree": 0, "disagree": 0, "too_close_to_tell": 1}, "mean_difference": 0.54, "mean_absolute_difference_as_percent_of_the_mean_size": 40.6, "mean_absolute_difference_in_changes_between_members_as_percent_of_their_mean_size": 88.9}}}, {"quantity": "the saddle's energy from the gas, in eV", "methods_and_checks": ["Plane-wave PAW DFT on slabs in the DFT code, with no zero-point terms. A learned potential proposed the structures, r²SCAN+rVV10 converged them, and any other method is a single point on those. This sort of step hasn't been checked against measurements. Where 17 of our saddles' energies from the gas were set against experiments, mostly for small molecules on silicon and metals, r²SCAN+rVV10 was off by 0.38 eV on average (70% of their mean size), and too low in 16. On the same structures the error was 0.30 eV (55%) in rev-vdW-DF2, 0.28 eV (51%) in RPBE. RPBE has no dispersion term, so can put a state that dispersion binds, as it does a large adsorbed molecule, far too high. The methods' agreement is therefore also counted without it. A value “on a cluster” is a hybrid's on the slab, corrected to the named method on a cluster that is cut from it, and so isn't independent of that hybrid's."], "members": [{"member": "Cu", "note": "Its own record lists a doubt.", "r²SCAN+rVV10": 0.56, "HSE06-D3(BJ)": 0.56, "rev-vdW-DF2": 0.42, "RPBE": 1.86, "ωB97M-V on a cluster": 0.8}, {"member": "Ni", "note": "Its own record lists a doubt.", "r²SCAN+rVV10": 0.46, "HSE06-D3(BJ)": 0.58, "rev-vdW-DF2": 0.38, "RPBE": 1.88, "ωB97M-V on a cluster": 0.82}], "agreement": {"margin": 0.03, "all methods but RPBE and ωB97M-V on a cluster": {"on_each_member's_sign": {"agree": 2, "disagree": 0}, "on_each_pair's_order": {"agree": 0, "disagree": 0, "too_close_to_tell": 1}}, "all methods": {"on_each_member's_sign": {"agree": 2, "disagree": 0}, "on_each_pair's_order": {"agree": 0, "disagree": 0, "too_close_to_tell": 1}}, "HSE06-D3(BJ) against r²SCAN+rVV10": {"on_each_member's_sign": {"agree": 2, "disagree": 0}, "on_each_pair's_order": {"agree": 0, "disagree": 0, "too_close_to_tell": 1}, "mean_difference": 0.06, "mean_absolute_difference_as_percent_of_the_mean_size": 11.8, "mean_absolute_difference_in_changes_between_members_as_percent_of_their_mean_size": 120.0}, "rev-vdW-DF2 against r²SCAN+rVV10": {"on_each_member's_sign": {"agree": 2, "disagree": 0}, "on_each_pair's_order": {"agree": 1, "disagree": 0}, "mean_difference": -0.11, "mean_absolute_difference_as_percent_of_the_mean_size": 21.6, "mean_absolute_difference_in_changes_between_members_as_percent_of_their_mean_size": 60.0}, "RPBE against r²SCAN+rVV10": {"on_each_member's_sign": {"agree": 2, "disagree": 0}, "on_each_pair's_order": {"agree": 0, "disagree": 0, "too_close_to_tell": 1}, "mean_difference": 1.36, "mean_absolute_difference_as_percent_of_the_mean_size": 266.7, "mean_absolute_difference_in_changes_between_members_as_percent_of_their_mean_size": 120.0}, "ωB97M-V on a cluster against r²SCAN+rVV10": {"on_each_member's_sign": {"agree": 2, "disagree": 0}, "on_each_pair's_order": {"agree": 0, "disagree": 0, "too_close_to_tell": 1}, "mean_difference": 0.3, "mean_absolute_difference_as_percent_of_the_mean_size": 58.8, "mean_absolute_difference_in_changes_between_members_as_percent_of_their_mean_size": 120.0}}}, {"quantity": "the adsorption energy, in eV", "methods_and_checks": ["Plane-wave PAW DFT on slabs in the DFT code, with no zero-point terms. A learned potential proposed the structures, r²SCAN+rVV10 converged them, and any other method is a single point on those. This sort of step hasn't been checked against measurements. Where 17 of our saddles' energies from the gas were set against experiments, mostly for small molecules on silicon and metals, r²SCAN+rVV10 was off by 0.38 eV on average (70% of their mean size), and too low in 16. On the same structures the error was 0.30 eV (55%) in rev-vdW-DF2, 0.28 eV (51%) in RPBE. RPBE has no dispersion term, so can put a state that dispersion binds, as it does a large adsorbed molecule, far too high. The methods' agreement is therefore also counted without it. A value “on a cluster” is a hybrid's on the slab, corrected to the named method on a cluster that is cut from it, and so isn't independent of that hybrid's."], "members": [{"member": "Cu", "note": "Its own record lists a doubt.", "r²SCAN+rVV10": -0.68, "HSE06-D3(BJ)": -0.85, "rev-vdW-DF2": -0.67, "RPBE": 0.46, "ωB97M-V on a cluster": -0.81}, {"member": "Ni", "note": "Its own record lists a doubt.", "r²SCAN+rVV10": -0.67, "HSE06-D3(BJ)": -0.84, "rev-vdW-DF2": -0.66, "RPBE": 0.45}], "agreement": {"margin": 0.03, "all methods but RPBE and ωB97M-V on a cluster": {"on_each_member's_sign": {"agree": 2, "disagree": 0}, "on_each_pair's_order": {"agree": 0, "disagree": 0, "too_close_to_tell": 1}}, "all methods": {"on_each_member's_sign": {"agree": 0, "disagree": 2}, "on_each_pair's_order": {"agree": 0, "disagree": 0, "too_close_to_tell": 1}}, "HSE06-D3(BJ) against r²SCAN+rVV10": {"on_each_member's_sign": {"agree": 2, "disagree": 0}, "on_each_pair's_order": {"agree": 0, "disagree": 0, "too_close_to_tell": 1}, "mean_difference": -0.17, "mean_absolute_difference_as_percent_of_the_mean_size": 25.2, "mean_absolute_difference_in_changes_between_members_as_percent_of_their_mean_size": null}, "rev-vdW-DF2 against r²SCAN+rVV10": {"on_each_member's_sign": {"agree": 2, "disagree": 0}, "on_each_pair's_order": {"agree": 0, "disagree": 0, "too_close_to_tell": 1}, "mean_difference": 0.01, "mean_absolute_difference_as_percent_of_the_mean_size": 1.5, "mean_absolute_difference_in_changes_between_members_as_percent_of_their_mean_size": null}, "RPBE against r²SCAN+rVV10": {"on_each_member's_sign": {"agree": 0, "disagree": 2}, "on_each_pair's_order": {"agree": 0, "disagree": 0, "too_close_to_tell": 1}, "mean_difference": 1.13, "mean_absolute_difference_as_percent_of_the_mean_size": 167.4, "mean_absolute_difference_in_changes_between_members_as_percent_of_their_mean_size": null}}}, {"quantity": "the reaction energy, in eV", "methods_and_checks": ["Plane-wave PAW DFT on slabs in the DFT code, with no zero-point terms. A learned potential proposed the structures, r²SCAN+rVV10 converged them, and any other method is a single point on those. This sort of step hasn't been checked against measurements. Where 17 of our saddles' energies from the gas were set against experiments, mostly for small molecules on silicon and metals, r²SCAN+rVV10 was off by 0.38 eV on average (70% of their mean size), and too low in 16. On the same structures the error was 0.30 eV (55%) in rev-vdW-DF2, 0.28 eV (51%) in RPBE. RPBE has no dispersion term, so can put a state that dispersion binds, as it does a large adsorbed molecule, far too high. The methods' agreement is therefore also counted without it. A value “on a cluster” is a hybrid's on the slab, corrected to the named method on a cluster that is cut from it, and so isn't independent of that hybrid's."], "members": [{"member": "Cu", "note": "Its own record lists a doubt. In RPBE another of its products lies lower. The program warned of one of its states in rev-vdW-DF2 and RPBE.", "r²SCAN+rVV10": 0.32, "HSE06-D3(BJ)": 0.22, "rev-vdW-DF2": 0.05, "RPBE": 0.66}, {"member": "Ni", "note": "Its own record lists a doubt.", "r²SCAN+rVV10": 0.75, "HSE06-D3(BJ)": 0.73, "rev-vdW-DF2": 0.47, "RPBE": 1.01}], "agreement": {"margin": 0.03, "all methods but RPBE": {"on_each_member's_sign": {"agree": 2, "disagree": 0}, "on_each_pair's_order": {"agree": 1, "disagree": 0}}, "all methods": {"on_each_member's_sign": {"agree": 2, "disagree": 0}, "on_each_pair's_order": {"agree": 1, "disagree": 0}}, "HSE06-D3(BJ) against r²SCAN+rVV10": {"on_each_member's_sign": {"agree": 2, "disagree": 0}, "on_each_pair's_order": {"agree": 1, "disagree": 0}, "mean_difference": -0.06, "mean_absolute_difference_as_percent_of_the_mean_size": 11.2, "mean_absolute_difference_in_changes_between_members_as_percent_of_their_mean_size": 18.6}, "rev-vdW-DF2 against r²SCAN+rVV10": {"on_each_member's_sign": {"agree": 2, "disagree": 0}, "on_each_pair's_order": {"agree": 1, "disagree": 0}, "mean_difference": -0.275, "mean_absolute_difference_as_percent_of_the_mean_size": 51.4, "mean_absolute_difference_in_changes_between_members_as_percent_of_their_mean_size": 2.3}, "RPBE against r²SCAN+rVV10": {"on_each_member's_sign": {"agree": 2, "disagree": 0}, "on_each_pair's_order": {"agree": 1, "disagree": 0}, "mean_difference": 0.3, "mean_absolute_difference_as_percent_of_the_mean_size": 56.1, "mean_absolute_difference_in_changes_between_members_as_percent_of_their_mean_size": 18.6}}}]}